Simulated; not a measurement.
{"formula": "Ag3ReCl2F6", "space_group": "C2/m", "property": "magnetic ground state among collinear orders", "method": {"name": "r²SCAN", "program": "dft", "known_error": "On insulators without a U in our tests, it told rightly whether a magnet has a net moment or is an antiferromagnet in 124 of 135, missed measured ordered moments by 0.4 μB on average, and gave an order to 9 of 22 that really have none. Its competing phases and elements may have used any of our builds. Put on one zero, their energies agreed within 0.13 meV per atom in nine of ten, but about one magnetic run in fifty ended in another state."}, "notes": ["The moments are spins alone, and a site's is that within a sphere whose radius is about 0.4 of its atom's shortest bond. That holds only a third to three quarters of a 4d or 5d ion's spin.", "A label such as F1 counts that element's sites, in the structure's order.", "The values with spin–orbit coupling rest on a further run, with no atom moved and the spins started along c. All the others leave it out.", "The magnetic orders were compared without spin–orbit coupling, which is strong on Re, and can change which is lowest."], "caution": "Some of these results are doubtful; see the notes after them.", "structure": {"cell": {"a": 13.47, "b": 7, "c": 4.514, "beta": 91.01}, "sites": [["Ag", "2a", 0, 0, 0], ["Ag", "4f", 0.25, 0.25, 0.5], ["Re", "2d", 0, 0.5, 0.5], ["Cl", "4i", 0.1789, 0, 0.1715], ["F", "4i", 0.3821, 0, 0.726], ["F", "8j", 0.0626, 0.3069, 0.7313]], "relaxed_in": "r²SCAN", "starting_structure": "a calculated one from the Alexandria database"}, "values": {"magnetic_order": "antiferromagnetic", "kind_of_order_is_decided_in_this_method": true, "net_moment_μB_per_formula_unit": 0.0, "site_moments_μB": {"Re": [0.95, -0.95], "F1": [0.06, -0.06], "F2": [0.05, -0.05]}, "with_spin_orbit": {"sizes_of_spin_moments_μB": {"Re": 0.92}}, "without_it_on_the_same_k_points": {"sizes_of_spin_moments_μB": {"Re": 0.95}}, "list_of_orders": [{"order": "the ground state's order (spins opposed in all of the Re–Re pairs at 4.52 Å, none at 7.00 Å and none at 7.59 Å)", "energy_meV_per_magnetic_atom": -1.0}, {"order": "spins opposed in all of the Re–Re pairs at 4.52 Å, all at 7.00 Å and half at 7.59 Å", "energy_meV_per_magnetic_atom": -0.7}, {"order": "spins opposed in all of the Re–Re pairs at 4.52 Å, none at 7.00 Å and all at 7.59 Å", "energy_meV_per_magnetic_atom": -0.4}, {"order": "parallel spins", "energy_meV_per_magnetic_atom": 0}]}, "ground_state": {"method": "r²SCAN", "program": "dft", "energy_above_hull_meV_per_atom": 5}, "notes_on_the_results": {"notes": ["By their coarse meshes of k-points, the list's energies can be several meV off.", "Spins are opposed in all of the Re–Re pairs at 4.51 Å. The spins form alternating (001) layers, 4.5 Å apart.", "This is the lowest state found from 11 collinear starts. The list's distances and energies, per Re, are from rougher runs with fewer k-points, on the structure relaxed from parallel spins. With the two compared states relaxed and with the full k-points, this state lies 1.0 meV per Re below parallel spins. The list leaves out further states, from +0.4 up.", "Without a U, the gap in r²SCAN of a compound with moments on an open d shell can be several times too narrow."]}}